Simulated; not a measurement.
{"property": "adsorption energy", "adsorbate": "aniline", "adsorbate_name": "aniline", "adsorbate_formula": "C6H7N", "surface": "bare WC(0001), ending in W", "series": ["Adsorption of aniline on the bare close-packed faces of TiN, TaN and WC, changing the compound"], "definition": "The energy of the slab with one adsorbate, less those of the relaxed clean slab and the free adsorbate, so that a negative one means binding. It has no zero-point, thermal or spin–orbit term.", "method": "Plane-wave PAW DFT, with a dipole correction and Gaussian smearing of 0.2 eV, extrapolated to none. r²SCAN+rVV10 relaxed the slabs at a cutoff of 570 eV with a shifted 2×2 mesh, and their energies are single points with a Γ-centred 3×3 mesh. rev-vdW-DF2 and vdW-DF2 each relaxed the lowest structure and its references again, with no search of its own (so a looser form may be lower in it) and with the slab scaled to its own lattice, at 510 eV (570 for vdW-DF2). The free adsorbate is in a box, at Γ with 0.01 eV of smearing, relaxed from a conformer that the learned potential OrbMol chose. The DFT code's cutoffs are the middle of a smooth edge, and its single points have its search for lower electronic states. The slab's runs have no spin.", "slab": "The slab was cut from the bulk crystal, with 7 atomic layers, and W outermost on both sides. The lowest 3 are held at the bulk's places. Its cell has 48 W and 36 C, and one adsorbate on one side, which is 1.14 per nm².", "search": "The learned potential PET-MAD with D3 and another learned potential proposed poses from 240 starts and 64 further moves. DFT took a few steps in 6 trials, and went on to relax 2. The search was for the whole molecule, and didn't look for its reactions, whose products may lie much lower. Starts were put in contact, so a barrier may lie between the gas and a structure here.", "known_errors": "Against 5 measured energies of small molecules on RuO₂, IrO₂ and TiN, r²SCAN+rVV10 failed our check. It missed them by 0.47 eV on average (41% of their mean), mostly binding too strongly. The other methods' errors in the energies were 31% in rev-vdW-DF2, 17% in vdW-DF2 and 36% in RPBE. Against the RPA on its own structures, on Cu, Ru, Mo and TiN, r²SCAN+rVV10 bound molecules more strongly by 0.42 eV on average (44%, in 38 cases), and atoms and radicals by 0.45 eV (12%, in 17). rev-vdW-DF2 did so by 21% and 13%. In 70 random cases, two searches that were at least as thorough as this one differed by over 0.05 eV in five (by up to 1.2 eV, or about 50%), and in a sixth only one of them found a minimum with the molecule whole. So a lower structure is missed in a few per cent or more. In 25 cases, 1.3 to 2 times the area moved the energy by 0.02 eV on average (1%), and 0.19 at most. On ten metallic faces two more held layers moved CO's and O's energies by 0.06 eV on average (2%), and by 0.13 at most.", "adsorption_energy_eV": {"r²SCAN+rVV10": -3.31, "rev-vdW-DF2": -3.16, "vdW-DF2": -1.24}, "agreement": "The 3 functionals agree on the sign. They span 2.07 eV, or 63% of r²SCAN+rVV10's value.", "log10_of_the_desorption_rate_per_s": {"about": "Only an estimate, which takes the binding energy for the barrier. Its prefactor of 1e16 per second is assumed, and could be off by two or three powers of ten. Each 0.1 eV of error in the energy is about another, and r²SCAN+rVV10 mostly binds too strongly, so the true rate is probably higher, and may lie outside the range. A reaction may come first.", "150 °C": {"r²SCAN+rVV10": -23, "range_over_the_functionals": [-23, 1]}, "300 °C": {"r²SCAN+rVV10": -13, "range_over_the_functionals": [-13, 5]}}, "in_r²SCAN+rVV10": {"geometry": {"about": "A bond here is a distance within 0.4 Å of the sum of two covalent radii, or 0.3 Å with H.", "binding": "5 of its C are each bonded to 1 W of the surface; its N is bonded to 1 W of the surface.", "bonds_to_the_surface": {"adsorbate C (which had bonds to 2 C and 1 H) to surface W (which had 3 C among its neighbours)": {"ang": [2.21, 2.22, 2.22, 2.6, 2.6], "bond_index_ICOBI": [0.44, 0.42, 0.42, 0.19, 0.19]}, "adsorbate N (which had bonds to 1 C and 2 H) to surface W (which had 3 C among its neighbours)": {"ang": [2.29], "bond_index_ICOBI": [0.36]}}, "height_of_its_lowest_C_over_the_outermost_W_ang": 2.13, "its_most_changed_bonds_free_and_adsorbed_ang": {"C–C": [[1.386, 1.45], [1.386, 1.449], [1.39, 1.442], [1.39, 1.442]], "C–N": [[1.39, 1.434]], "C–H": [[1.084, 1.094], [1.084, 1.093], [1.085, 1.082], [1.085, 1.083]]}, "largest_move_in_the_slab_but_for_H_ang": {"W": 0.09}, "shortest_distance_to_its_periodic_images_ang": 4.52}, "parts_of_the_energy_eV": {"straining_the_slab": 0.25, "straining_the_adsorbate": 1.43, "between_its_periodic_images_without_the_slab": 0.02, "joining_the_two_in_those_shapes": -5.01}, "rVV10's_term_within_the_whole_eV": -0.83, "bader_charges_e": {"net_on_the_adsorbate's_atoms": -1.0, "at_its_closest_bonds_before_and_after": {"adsorbate N (which had bonds to 1 C and 2 H)": [-1.15, -1.17], "adsorbate C (which had bonds to 2 C and 1 H)": [-0.02, -0.22], "surface W (which had 3 C among its neighbours)": [0.72, 1.01]}}, "dipole_of_the_free_adsorbate_debye": 1.7, "work_function_clean_and_covered_eV": [5.17, 3.55], "d_band_centre_of_the_clean_site_from_the_fermi_level_eV": {"W": 0.42}, "other_relaxed_structures": [{"binding": "3 of its C are each bonded to 1 W of the surface; its N is bonded to 1 W of the surface; 2 of its C are each bonded to 2 W of the surface.", "closest_bonds": ["adsorbate C (which had bonds to 2 C and 1 H) to surface W (which had 3 C among its neighbours), 2.15 Å", "adsorbate C (which had bonds to 2 C and 1 H) to surface W (which had 3 C among its neighbours), 2.20 Å"], "energy_from_the_same_zero_eV": -3.24}], "structure": {"about": "In Å, from the slab's nearest atom, with z along the outward normal.", "cell_ang": [[10.071, 0.0, 0.0], [-5.035, 8.721, 0.0], [0.0, 0.0, 29.0]], "adsorbate": ["N -2.31 -4.00 2.22", "C -1.59 -2.76 2.09", "C -0.16 -2.79 2.18", "C 0.54 -1.53 2.06", "C -0.16 -0.28 2.19", "C -1.60 -0.29 2.06", "C -2.34 -1.53 2.18", "H -3.21 -3.89 2.67", "H -1.76 -4.72 2.67", "H 0.33 -3.63 2.65", "H 1.59 -1.54 2.38", "H 0.33 0.57 2.66", "H -2.12 0.61 2.38", "H -3.31 -1.53 2.65"], "nearest_atoms_of_the_slab": ["W 0.00 0.00 0.00", "W -2.59 -1.46 -0.03", "W 0.03 -2.98 -0.03", "W -2.54 -4.40 -0.02", "W 2.50 -1.49 -0.08", "W -2.54 1.42 -0.08", "W 0.00 -5.87 -0.10", "W -5.09 -2.93 -0.10", "W -5.08 -0.03 -0.10", "W 2.52 -4.41 -0.10", "W 2.51 1.44 -0.10", "W -0.01 2.90 -0.10", "C -0.86 -1.48 -1.39"]}}, "as_the_other_functionals_relaxed_it": {"rev-vdW-DF2": {"lattice_longer_by_percent": 0.3, "bond_from_its_C_to_W_ang": 2.23}, "vdW-DF2": {"lattice_longer_by_percent": 2.4, "binding": "3 of its C are each bonded to 1 W of the surface; its N is bonded to 1 W of the surface.", "bond_from_its_C_to_W_ang": 2.35}}, "orbital_levels_from_the_vacuum_eV": {"about": "An empty level within 1.2 eV of the vacuum is left out.", "r²SCAN+rVV10": {"free_adsorbate": {"highest_filled": -5.13}}}, "runs_below": "They are those on the slab with its adsorbate, and any that ran out of memory. The references' had like inputs, and are left out with their warnings. The first steps were stopped after six on purpose, which the DFT code can call a failure.", "run_times": ["relaxations with a learned potential, and not DFT (98 atoms): 17 s on one shared H100.", "search for poses with the learned potential PET-MAD-S 1.6.0 and D3 (98 atoms): 1,159 s on 16 vCPUs (AMD EPYC).", "r²SCAN+rVV10 first steps from several poses in the DFT code, 2 runs (98 atoms): 584 to 872 s each on 8 vCPUs (Intel Xeon).", "r²SCAN+rVV10 relaxation (98 atoms): 221 s on 8 vCPUs (Intel Xeon).", "r²SCAN+rVV10 single point, 2 runs (98 atoms): 311 to 549 s each on 8 vCPUs (AMD EPYC).", "rev-vdW-DF2 relaxation (98 atoms): 122 s on 8 vCPUs (AMD EPYC).", "rev-vdW-DF2 single point (98 atoms): 171 s on 8 vCPUs (Intel Xeon).", "vdW-DF2 relaxation (98 atoms): 183 s on 8 vCPUs (AMD EPYC).", "vdW-DF2 single point (98 atoms): 208 s on 8 vCPUs (Intel Xeon)."]}